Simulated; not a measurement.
{"formula": "SrZn4", "space_group": "Cmcm", "property": "electric field gradients and quadrupole couplings", "method": {"name": "r²SCAN", "program": "dft", "known_error": "In our tests on 74 crystals, 83 quadrupole couplings of various elements lay typically 10% from the measured ones, and within 25% four times in five, though small ones can be far off."}, "notes": ["The gradients are for atoms at rest. Vzz is the tensor's principal value of largest size. A coupling is the size of eQVzz/h, for the isotope's tabulated quadrupole moment Q (Stone, IAEA, INDC(NDS)-0833, 2021). A site's number counts its element's sites in the structure's order."], "caution": "Some of these results are doubtful; see the notes after them.", "structure": {"cell": {"a": 6.24, "b": 10.425, "c": 6.161}, "sites": [["Sr", "4c", 0, 0.2394, 0.25], ["Zn", "4c", 0, 0.643, 0.25], ["Zn", "4c", 0, 0.8907, 0.25], ["Zn", "8e", 0.278, 0, 0]], "relaxed_in": "r²SCAN", "starting_structure": "a calculated one, made by putting other elements into a structure from the Materials Project or the Crystallography Open Database and relaxing it with the learned potential PET-OMat"}, "values": {"sites": {"Sr": {"Vzz_1e21_V_per_m2": 0.95, "asymmetry": 0.9, "isotope": "87Sr", "quadrupole_coupling_size_MHz": 7.04, "highest_NQR_line_MHz": 1.09}, "Zn1": {"Vzz_1e21_V_per_m2": -1.86, "asymmetry": 0.9, "Vzz_axis": "along c", "isotope": "67Zn", "quadrupole_coupling_size_MHz": 5.5, "highest_NQR_line_MHz": 1.48}, "Zn2": {"Vzz_1e21_V_per_m2": -1.24, "asymmetry": 0.97, "isotope": "67Zn", "quadrupole_coupling_size_MHz": 3.66, "highest_NQR_line_MHz": 0.972}, "Zn3": {"Vzz_1e21_V_per_m2": 1.51, "asymmetry": 0.29, "Vzz_axis": "at 85° to its shortest bond (to Zn)", "isotope": "67Zn", "quadrupole_coupling_size_MHz": 4.45, "highest_NQR_line_MHz": 1.31}}}, "ground_state": {"method": "r²SCAN", "program": "dft", "energy_above_hull_meV_per_atom": 17, "magnetic_order": "none"}, "notes_on_the_results": {"notes": ["At Sr, a coarser mesh of k-points may change the gradient by up to a quarter, or by 0.04 × 10²¹ V/m² where it is small.", "Where the asymmetry is near 1, Vzz's sign and axis say little."]}, "run_times": {"this_property": ["r²SCAN single point with electric field gradients, 2 runs (10 atoms): 15 s (972 k-points) and 26 s (2,000 k-points) on 16 vCPUs (AMD EPYC)."]}}